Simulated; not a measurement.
{"property": "binding energies and charge levels of a defect pair", "host": "wurtzite GaN", "formula": "GaN", "space_group": "P6_3mc", "defect": "Zn on a site of Ga next to an interstitial Ga", "symbol": "Zn_Ga–Ga_i", "method": "The defects' values and the gaps are calculated by DFT, and not measured. The main ones are the hybrid HSE06's, with r²SCAN's beside them where those were obtained. The program is the DFT code, a plane-wave PAW code, at 420 eV, with one mean-value k-point in each supercell. In every functional the cell is held at r²SCAN's lattice, and the host's sites and the distances between them are r²SCAN's. At each charge r²SCAN relaxed many starts in the small cell (sites, bonds made or broken, spins and random moves), and the best of those in the main cell. HSE06 then relaxed the best few at the charges that might be stable, with further starts where a carrier might settle on one atom. Charged cells have Kumagai and Oba's correction (Phys. Rev. B 89, 195205), by our own code, with the static permittivity. Band edges are the perfect crystal's in the same functional, a hybrid's from a coarse mesh plus r²SCAN's change to a fine one, and they aren't shifted to the measured gap. As a check of the size, r²SCAN's lowest structures were relaxed again in the large cell. There is no spin–orbit coupling, dispersion term or vibrational energy. Each run's spin is collinear and fixed. Open shells with no net spin were tried only on dangling bonds in a covalent crystal, or where some moments had turned over by themselves. Holes on separate anions were mostly tried only with parallel spins, so their net spin is undecided.", "known_error": "Against 60 measured levels of pairs, most of them in Si and none a deep one in an oxide, this method's HSE06 missed by 0.09 eV on average and by at most 0.42, so close levels or spins may be in the wrong order, and 14 of the 60 came out metastable or at or beyond a band's edge. Against 18 measured binding energies HSE06 missed by 0.21 eV on average and by at most 0.74, nearly always binding too strongly. Other functionals' values weren't checked against measurements. Levels in wide-gap oxides and nitrides are probably less sure, since they move with the share of exact exchange. The large cell moved about 95% of r²SCAN's levels and bindings by 0.09 eV or less, though it tends to move a layered host's further. Searching 61 defects again, with three times the random moves, found a lower state in HSE06 for 5 of them, by 0.2 to 0.5 eV, and at 7 of 183 stable charges.", "definitions": "The two parts are nearest neighbours of their kinds of site, and an interstitial lies beside its partner or on an atom beside it. A binding energy is the separate parts' energy less the pair's, so it's positive where they attract. At a fixed charge the parts share it in the cheapest way that their counted states allow, which may leave a hole (h⁺) or an electron (e⁻) to the crystal. At a given Fermi level each has its own stable charge, and electrons come and go at that level. A neutral defect is the lowest of its neutral state and its charged ones with their carriers given to the crystal, at the band's edge or self-trapped. Each charge has the lowest sites, shape and spin that were found for it, so a level may join states on unlike sites. Levels are thermodynamic. Stable charges, structures and unlabelled values are HSE06's. A level at or just beyond an edge is of a localised state, and may lie inside the real gap, above all where HSE06's is too narrow. Another functional's values are for the same charges, from its own valence band, and may lie outside its own gap. They're left out where no such state was obtained in it, or its lowest isn't counted. A state isn't counted if a carrier has over 30% of its weight spread on the far half of the atoms, so shallow, hydrogen-like levels are missing, and such a donor or acceptor shows as charged across the gap. Nor is one in which the host breaks down at an extreme charge, by joining its anions with more holes than the parts bring or by further atoms leaving their sites, though most that have a milder charge's shape do count, as do most pairs with v_O at +2. Such states weren't searched in full. A state's energy is its cell's less the perfect cell's, with its electrons exchanged at the valence band's top and no reservoir for its atoms. Its nearest atoms are in Å from its middle. An atom's moment is the spin in its share of the cell, which can be a neighbour's dangling bond's. A small v is a vacancy.", "notes_with_values_in_HSE06_unless_they_name_another_method": ["Some of these results are doubtful; see the notes after them."], "band_gap_eV": {"HSE06": 3.2, "r2SCAN": 2.35}, "binding_energies": {"at_fixed_charge": [{"reaction": "Zn_Ga(-1) + Ga_i(+3) → Zn_Ga–Ga_i(+2)", "binding_eV": {"HSE06": 3.47, "r2SCAN": 3.45, "r2SCAN_in_the_large_cell": 3.45}}, {"reaction": "Zn_Ga(-1) + Ga_i(+1) → Zn_Ga–Ga_i(0)", "binding_eV": {"HSE06": 1.17, "r2SCAN": 1.25, "r2SCAN_in_the_large_cell": 1.24}}], "by_fermi_level_in_HSE06": [{"fermi_level": "the valence band's top", "reaction": "Zn_Ga(0) + Ga_i(+3) + e⁻ → Zn_Ga–Ga_i(+2)", "binding_eV": {"HSE06": 3.13}}, {"fermi_level": "mid-gap", "reaction": "Zn_Ga(-1) + Ga_i(+3) → Zn_Ga–Ga_i(+2)", "binding_eV": {"HSE06": 3.47}}, {"fermi_level": "the conduction band's bottom", "reaction": "Zn_Ga(-1) + Ga_i(+1) → Zn_Ga–Ga_i(0)", "binding_eV": {"HSE06": 1.17}}], "between_neutral_defects_in_HSE06": {"binding_eV": {"HSE06": 4.03}, "with_their_carriers_in_the_crystal": ["Ga_i(+1)"]}}, "stable_charges_in_HSE06": [2, 0], "charge_transition_levels": [{"transition": "(+2/0)", "above_valence_band_eV": {"HSE06": 3.14, "r2SCAN": 2.52, "r2SCAN_in_the_large_cell": 2.52}, "below_conduction_band_in_HSE06_eV": 0.05}], "levels_of_metastable_charges_between": [{"transition": "(+1/0)", "above_valence_band_eV": {"HSE06": 2.69}, "below_conduction_band_in_HSE06_eV": 0.51}], "parts_alone": {"Zn_Ga": {"stable_charges_in_HSE06": [0, -1], "charge_transition_levels": [{"transition": "(0/-1)", "above_valence_band_eV": {"HSE06": 0.34, "r2SCAN": 0.2, "r2SCAN_in_the_large_cell": 0.19}, "below_conduction_band_in_HSE06_eV": 2.86}]}, "Ga_i": {"stable_charges_in_HSE06": [3, 2, 1], "charge_transition_levels": [{"transition": "(+3/+2)", "above_valence_band_eV": {"HSE06": 1.97, "r2SCAN": 1.33, "r2SCAN_in_the_large_cell": 1.33}, "below_conduction_band_in_HSE06_eV": 1.23}, {"transition": "(+2/+1)", "above_valence_band_eV": {"HSE06": 2.02, "r2SCAN": 1.51, "r2SCAN_in_the_large_cell": 1.51}, "below_conduction_band_in_HSE06_eV": 1.17}]}}, "states": [{"method": "HSE06", "charge": 2, "stable_for_fermi_levels_eV": [0.0, 3.14], "net_spin_μB": 0, "structure": "One Zn lies between the sites, with 6 N at 2.00 to 2.52 Å and 6 Ga at 2.37 to 2.53 Å.", "energy_eV": {"HSE06": -3317.803}, "of_which_Kumagai_Oba_correction_eV": 0.889, "nearest_atoms": ["Zn 0.00 0.00 0.00", "N -1.57 0.91 0.82", "N 1.58 0.91 0.82", "N 0.00 -1.82 0.82", "Ga -1.73 1.00 -1.27", "Ga 1.74 1.00 -1.27", "Ga 0.00 -2.01 -1.27", "N -1.57 -0.91 -1.74", "N 0.00 1.82 -1.74", "N 1.58 -0.91 -1.74", "Ga -1.70 -0.99 1.58", "Ga 1.70 -0.98 1.58", "Ga 0.00 1.97 1.58"]}, {"method": "HSE06", "charge": 1, "stable_for_fermi_levels_eV": null, "net_spin_μB": 1, "structure": "One Zn lies between the sites, with 4 N at 1.86 to 2.12 Å and 4 Ga at 2.26 to 2.63 Å. One Ga lies between the sites, with 3 N at 1.85 to 2.11 Å, 1 Zn at 2.26 Å and 4 Ga at 2.50 to 2.66 Å. A 4-fold site of Ga is empty, 1.12 Å from the Zn and 1.30 Å from the Ga. Those two atoms are 2.26 Å apart. Its largest moments, in μB, are 0.36 on Ga.", "energy_eV": {"HSE06": -3314.205}, "of_which_Kumagai_Oba_correction_eV": 0.283}, {"method": "HSE06", "charge": 0, "stable_for_fermi_levels_eV": [3.14, 3.2], "net_spin_μB": 0, "structure": "One Zn lies between the sites, with 3 N at 1.98 to 2.14 Å and 6 Ga at 2.21 to 2.67 Å. Of the host's other atoms, these have drawn together: Ga–N from 3.23 to 2.18 Å. Of the host's other atoms, these have drawn apart: Ga–N from 1.95 to 3.23 Å.", "energy_eV": {"HSE06": -3311.516}, "of_which_Kumagai_Oba_correction_eV": 0, "nearest_atoms": ["Zn 0.00 0.00 0.00", "N 1.15 0.67 1.46", "N -0.37 -2.03 0.56", "N -1.95 0.70 0.56", "Ga 1.14 0.66 -1.77", "Ga 1.33 -1.30 1.46", "Ga -0.47 1.80 1.46", "Ga -0.37 -2.07 -1.51", "Ga -1.98 0.72 -1.51", "Ga -2.05 -1.18 1.24"], "next_state_found": {"method": "HSE06", "higher_by_eV": {"HSE06": 0.06}, "net_spin_μB": 0, "structure": "One Ga lies between the sites, with 3 N at 1.87 to 2.24 Å, 4 Ga at 2.26 to 2.72 Å and 1 Zn at 2.37 Å. One Zn lies 0.54 Å from a 4-fold site of Ga, with 4 N at 1.90 to 2.23 Å and 1 Ga at 2.37 Å. Those two atoms are 2.37 Å apart. Of the host's other atoms, these have drawn together: Ga–N from 3.23 to 2.22 Å. Of the host's other atoms, these have drawn apart: Ga–N from 1.95 to 3.27 Å."}}], "search": {"charges_tried": [-2, -1, 0, 1, 2, 3, 4], "r2SCAN_relaxations_in_the_small_cell": 406, "r2SCAN_relaxations_in_the_main_cell": 29, "HSE06_relaxations": 9}, "host_crystal": {"lattice": "relaxed in r²SCAN", "primitive_cell_Å": ["3.1830 0.0000 0.0000", "-1.5915 2.7566 0.0000", "0.0000 0.0000 5.1833"], "atoms_Å": ["Ga 0.0000 1.8377 0.0001", "Ga 1.5915 0.9189 2.5917", "N 0.0000 1.8377 1.9530", "N 1.5915 0.9189 4.5447"], "static_permittivity_in_r2SCAN_xx_yy_zz": [9.6, 9.6, 10.6], "supercells": {"small": {"atoms": 72, "nearest_image_Å": 9.9}, "main": {"atoms": 156, "nearest_image_Å": 12.6, "matrix": [[3, -1, 1], [-2, -3, 2], [1, -2, -2]], "k_point": [0.23, 0.27, 0.25]}, "large": {"atoms": 312, "nearest_image_Å": 16.4}}}, "notes_on_the_results": {"notes_with_values_in_HSE06_unless_they_name_another_method": ["Zn_Ga–Ga_i(+2) is simply an interstitial Zn, since the Ga has taken the site back, so its binding is the gain from that exchange.", "Zn_Ga–Ga_i(0) is simply an interstitial Zn, since the Ga has taken the site back, so its binding is the gain from that exchange."]}, "run_times": ["search of many r²SCAN relaxations, four at a time, in the small cell, 12 runs (72 to 73 atoms): 671 to 1,672 s each on 16 vCPUs (AMD EPYC).", "r²SCAN relaxation, in the main cell, 30 runs: 49 to 311 s each on 8 vCPUs (AMD EPYC).", "HSE06 band edges, in the primitive cell (4 atoms): 11 s on 32 vCPUs (AMD EPYC).", "r²SCAN band edges, in the primitive cell, 2 runs (4 atoms): 6 to 9 s each on 32 vCPUs (AMD EPYC).", "HSE06 relaxation, in the main cell, 10 runs: 6 to 17 s each on one H100.", "r²SCAN relaxation, in the large cell: 58 s on 32 vCPUs (AMD EPYC).", "r²SCAN relaxation, in the large cell, 2 runs: 6 to 7 s each on one H100."]}